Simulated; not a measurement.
{"title": "SH* → S* + H*, at the two atoms of one dimer (Si–SH and Si–H) on Si(001)-2×1", "sort": "decomposition of an adsorbed fragment", "process": "epitaxy on Si from the vapour, or its doping, pretreatment or contamination", "equation": "SH* → S* + H*", "surface": "Si(001)-2×1: rows of dimers, eight to a cell. It is clean but for the reacting site. The site is the two atoms of one dimer (Si and Si), of which the first bears SH and the second H. In the equation, * marks a group on the surface.", "series": [{"series": "decomposition of an adsorbed fragment, as the reaction changes (crystal: Si; face: (001)-2×1; cover of the other sites: none; site: the two atoms of one dimer; other atom's group: H)", "what_changes": "the reaction", "here": "SH* → S* + H*, at the two atoms of one dimer (Si–SH and Si–H)"}, {"series": "decomposition of an adsorbed fragment, as the crystal changes (reaction: SH* → S* + H*; face: (001)-2×1; cover of the other sites: none; site: the two atoms of one dimer; other atom's group: H)", "what_changes": "the crystal", "here": "Si, at the two atoms of one dimer (Si–SH and Si–H)"}, {"series": "decomposition of an adsorbed fragment, as the crystal changes (reaction: SH* → S* + H*; face: (001)-2×1; cover of the other sites: none; other atom's group: H; strain: that of growth on Si; at the two atoms of one dimer (Si–SH and Si–H))", "what_changes": "the crystal", "here": "Si"}, {"series": "decomposition of an adsorbed fragment, as the site changes (reaction: SH* → S* + H*; crystal: Si; face: (001)-2×1; cover of the other sites: none; other atom's group: H)", "what_changes": "the site", "here": "at the two atoms of one dimer (Si–SH and Si–H)"}, {"series": "decomposition of an adsorbed fragment, as the top layers change (reaction: SH* → S* + H*; crystal: Si; face: (001)-2×1; cover of the other sites: none; site: the two atoms of one dimer; other atom's group: H)", "what_changes": "the top layers", "here": "the crystal's own, at the two atoms of one dimer (Si–SH and Si–H)"}], "method": {"slab": "The slab has 7 atomic layers, and was built at the bulk's r²SCAN+rVV10 lattice constants. Its lowest two layers are held, as is the underside's ending of H. The top's reconstruction and cover were chosen, and weren't tested against others. For this record DFT relaxed all but the 64 held atoms of the slab's 147 (Si₁₁₂H₃₄S), in a periodic cell of 15.37 by 15.37 Å at 90° (2.36 nm²) that is 25 Å high.", "dft": "Plane-wave PAW DFT in our DFT code, with a cutoff of 510 eV (around which the plane waves fade out), the single k-point (0.25, 0.25), Gaussian smearing of 0.02 eV and a dipole correction. Structures were converged on r²SCAN+rVV10's own forces, to 0.03 eV/Å unless a doubt says otherwise, by our optimiser, in which a learned potential only chooses the next point. Each energy is then a single point with a search for lower electronic states, magnetic ones included. The values in HSE06-D3(BJ), rev-vdW-DF2 and RPBE are such single points on r²SCAN+rVV10's structures, and not those methods' own minima or saddles. RPBE has no dispersion term, so can put a state that dispersion binds, as it does a large adsorbed molecule, far too high.", "search": "Paths were searched with the potential PET-MAD (PET-MAD-S 1.6, learned from r²SCAN without spin), with D3(BJ) added. From 24 choices of reacting atoms it relaxed 112 poses with the bonds half made, tried to climb from 16 of them to saddles, and drove the bonds from 10 other starts, and found 16 paths, repeats included. The choices were of these sorts: the group's H moves to a surface Si atom that is two bonds from its site, and its S atom bonds to a surface Si atom that is bonded to its site; the group's H moves to a surface Si atom that is two bonds from its site, and its S atom bonds to a surface Si atom that is two bonds from its site; the group's H moves to a surface Si atom that is two bonds from its site, and its S atom bonds to a surface Si atom that is three or more bonds from its site; the group's H moves to a surface Si atom that is three or more bonds from its site, and its S atom bonds to a surface Si atom that is bonded to its site; the group's H moves to a surface Si atom that is three or more bonds from its site, and its S atom bonds to a surface Si atom that is two bonds from its site; the group's H moves to a surface Si atom that is three or more bonds from its site, and its S atom bonds to a surface Si atom that is three or more bonds from its site. 4 of the lowest paths were then tried in DFT. The record gives one that runs downhill from the gas if there is one, and otherwise the lowest, preferring those without side reactions. Each saddle has a negative curvature in DFT, and was followed down on both sides. A lower path, or another reaction altogether, may exist.", "zero_point_terms": "They are harmonic, from the vibrations of 11 atoms at and around the reacting bonds, with all the others held. Each is for r²SCAN+rVV10's own states, and needn't suit a method whose value is between others.", "warnings": "The optimiser's points go through the program's interface for dynamics, which can warn of a trajectory's energy whenever the search jumps to an unrelated structure. A real change of electronic state at a given structure shows against its single point, and is then listed as a doubt."}, "known_errors": ["This sort of step missed our check against measurements. Against a barrier that we estimated from the measured lifetime of SiH₃ on Si(001) and an assumed prefactor, with zero-point terms added and the lowest of our mechanisms, r²SCAN+rVV10 was 0.34 eV too low (36% of its size). On the same structures the error was 0.34 eV (37%) in HSE06-D3(BJ), 0.53 eV (56%) in rev-vdW-DF2, 0.40 eV (43%) in RPBE.", "In 94 random steps of this kind, a second search with two to four times the tries found a path more than 0.1 eV lower, or one with no barrier, in 6, where barriers averaged 1.0 eV. Six slower ones hadn't ended, and neither search can find a mechanism that wasn't among its routes.", "On our structures, mostly of non-metals, VASP's single points repeated 133 of r²SCAN+rVV10's barriers to 0.008 eV on average (1% of their mean size), and 159 reaction energies to 0.012 eV (1%). A finer k-mesh moved such values by under 0.01 eV on average (under 1%), and by 0.17 eV at most.", "Energies are electronic ones, extrapolated to no smearing, with no zero-point, thermal or entropy terms and no spin–orbit coupling. They hold for this slab and coverage, and the slab's size wasn't varied for this case."], "doubts": ["Some of these results are doubtful; see the notes after them."], "reacting_bonds": {"site_and_mechanism": "the group's H moves to a surface Si atom that is two bonds from its site, and its S atom bonds to a surface Si atom that is two bonds from its site", "bonds_to_form": ["H147–Si7", "S146–Si15"], "bonds_to_break": ["S146–H147"]}, "outcome": "Two saddles were found on the path.", "values": [{"quantity": "barrier", "definition": "The energy of saddle 1 less that of the path's start. It's the path's largest rise from a minimum to a later saddle.", "eV": {"r²SCAN+rVV10": 0.7, "HSE06-D3(BJ)": 0.9, "rev-vdW-DF2": 0.66, "RPBE": 0.7}, "agreement": "The slab's 3 methods with dispersion span 0.24 eV, or 34% of r²SCAN+rVV10's value.", "zero_point_term_to_add_eV": {"r²SCAN+rVV10": -0.08}}, {"quantity": "reverse barrier", "definition": "The energy of saddle 1 less that of the path's end. It's the largest such rise on the way back from the path's end.", "eV": {"r²SCAN+rVV10": 1.11, "HSE06-D3(BJ)": 1.12, "rev-vdW-DF2": 0.8, "RPBE": 0.79}, "agreement": "The slab's 3 methods with dispersion span 0.32 eV, or 29% of r²SCAN+rVV10's value.", "zero_point_term_to_add_eV": {"r²SCAN+rVV10": -0.09}}, {"quantity": "reaction energy", "definition": "The energy of the path's end less that of the surface before the step. It's negative where the step releases energy. The product is the minimum in which this path ends, and may not be the lowest.", "eV": {"r²SCAN+rVV10": -0.44, "HSE06-D3(BJ)": -0.26, "rev-vdW-DF2": -0.17, "RPBE": -0.11}, "agreement": "The slab's 3 methods with dispersion agree on the sign, and span 0.27 eV, or 61% of r²SCAN+rVV10's value. RPBE, without dispersion, has the same sign as r²SCAN+rVV10.", "zero_point_term_to_add_eV": {"r²SCAN+rVV10": 0.01}}, {"quantity": "reaction energy to the lowest product found", "definition": "The same equation's energy, to the lowest product of a separate search over sites and conformers, which a learned potential proposed and DFT relaxed. No path to that product was calculated. This case's series take this value. Its route or site, before it relaxed: the group's H moves to a surface Si atom that is three or more bonds from its site, and its S atom bonds to a surface Si atom that is two bonds from its site. In it Si15 is bonded to S146, Si27, Si16 and Si31; Si16 is bonded to H147, Si28, Si32 and Si15; S146 is bonded to Si11 and Si15; H147 is bonded to Si16. Its total moment in r²SCAN+rVV10 is 0.0 μB, unlike that of the path's end.", "eV": {"r²SCAN+rVV10": -0.6, "HSE06-D3(BJ)": -0.47, "rev-vdW-DF2": -0.53, "RPBE": -0.44}, "agreement": "The slab's 3 methods with dispersion agree on the sign, and span 0.13 eV, or 22% of r²SCAN+rVV10's value. RPBE, without dispersion, has the same sign as r²SCAN+rVV10."}], "rate_constants": {"about": "log₁₀ of rates in s⁻¹ over one saddle at one site, by harmonic transition-state theory. Each takes its method's energies, and r²SCAN+rVV10's quantum vibrations of the atoms that the zero-point terms cover, with those under 50 cm⁻¹ raised to that. The spread is that of the methods with dispersion. It isn't the whole error, since tunnelling, other paths, anharmonic motion and the other atoms' entropy are left out. None is given where a barrier is too low for the theory, or from a molecule that the method binds by under 3kT. They haven't been checked against measurements, and aren't rates of growth or etching.", "tables": [{"of": "From the path's start over saddle 1.", "rates": [{"celsius": 400, "log10_per_second": {"r²SCAN+rVV10": 7.6, "HSE06-D3(BJ)": 6.2, "rev-vdW-DF2": 8.0, "RPBE": 7.7}, "spread_in_decades": 1.8}, {"celsius": 600, "log10_per_second": {"r²SCAN+rVV10": 8.7, "HSE06-D3(BJ)": 7.6, "rev-vdW-DF2": 9.0, "RPBE": 8.7}, "spread_in_decades": 1.4}, {"celsius": 800, "log10_per_second": {"r²SCAN+rVV10": 9.4, "HSE06-D3(BJ)": 8.5, "rev-vdW-DF2": 9.6, "RPBE": 9.4}, "spread_in_decades": 1.1}, {"celsius": 1000, "log10_per_second": {"r²SCAN+rVV10": 9.9, "HSE06-D3(BJ)": 9.1, "rev-vdW-DF2": 10.1, "RPBE": 9.9}, "spread_in_decades": 1.0}]}, {"of": "Backwards from the path's end over saddle 1.", "rates": [{"celsius": 400, "log10_per_second": {"r²SCAN+rVV10": 5.6, "HSE06-D3(BJ)": 5.5, "rev-vdW-DF2": 7.9, "RPBE": 8.0}, "spread_in_decades": 2.4}, {"celsius": 600, "log10_per_second": {"r²SCAN+rVV10": 7.4, "HSE06-D3(BJ)": 7.4, "rev-vdW-DF2": 9.2, "RPBE": 9.3}, "spread_in_decades": 1.8}, {"celsius": 800, "log10_per_second": {"r²SCAN+rVV10": 8.6, "HSE06-D3(BJ)": 8.5, "rev-vdW-DF2": 10.0, "RPBE": 10.1}, "spread_in_decades": 1.5}, {"celsius": 1000, "log10_per_second": {"r²SCAN+rVV10": 9.4, "HSE06-D3(BJ)": 9.3, "rev-vdW-DF2": 10.6, "RPBE": 10.6}, "spread_in_decades": 1.3}]}]}, "notes": ["HSE06-D3(BJ)'s values are less sure, since the program warned of the surface before the step, the path's start, saddle 1, saddle 2 and the path's end (dispersion reference change, gap may close).", "rev-vdW-DF2's values are less sure, since the program warned of the path's end (changed order)."], "states": {"about": "All of these are r²SCAN+rVV10's, unless a key names another method. An atom's number is its place in the cell, and a bonded neighbour is any atom within about 1.3 times the sum of the covalent radii, which at a saddle can be a mere contact. Energies count from the surface before the step, with any arriving gas far away. An imaginary wavenumber is from DFT's curvature along a direction that the optimiser's model gave, so its size is a lower limit. Stiff vibrations are the harmonic ones above 1300 cm⁻¹, of the atoms around the reacting bonds alone. Bader's charges are left out where their basins were doubtful, and on a slab with covalent bonds between like atoms, where their signs can mislead. Löwdin's are on another scale, and are too positive by the electrons that their orbitals miss, as their mean shows. Atoms' moments are Hirshfeld's. A slab's gap and edges are those of the whole thin slab at its k-points, surface states and underside included, so they aren't the material's own. Those points omit Γ, so they can overstate even the slab's gap, and serve only to compare states. The dipole is the whole cell's, and is positive where its positive end is on top.", "in_order": [{"state": "the surface before the step", "is": "a minimum", "energy_eV": 0.0, "lengths_Å": {"H147–Si7": 4.53, "S146–Si15": 4.27, "S146–H147": 1.35}, "stiff_vibrations_per_cm": [2625], "bonded_neighbours_Å": {"Si7": "Si8 2.32, Si19 2.38, Si23 2.39", "Si15": "Si16 2.32, Si31 2.38, Si27 2.39", "S146": "H147 1.35, Si11 2.15", "H147": "S146 1.35"}, "loewdin_charges_e": {"Si7": -0.12, "Si15": -0.12, "S146": -0.21, "H147": 0.16, "mean of all atoms": 0.04}, "gap_eV": {"r²SCAN+rVV10": 0.64, "HSE06-D3(BJ)": 1.02}, "band_edges_from_the_vacuum_eV": {"r²SCAN+rVV10": {"highest_filled": -5.38, "lowest_empty": -4.74}, "HSE06-D3(BJ)": {"highest_filled": -5.55, "lowest_empty": -4.53}}, "dipole_e_Å": -0.34}, {"state": "the path's start", "is": "a minimum", "energy_eV": -0.03, "lengths_Å": {"H147–Si7": 3.3, "S146–Si15": 4.18, "S146–H147": 1.35}, "stiff_vibrations_per_cm": [2628], "bonded_neighbours_Å": {"Si7": "Si8 2.32, Si19 2.38, Si23 2.39", "Si15": "Si16 2.32, Si31 2.38, Si27 2.39", "S146": "H147 1.35, Si11 2.15", "H147": "S146 1.35"}, "loewdin_charges_e": {"Si7": -0.16, "Si15": -0.13, "S146": -0.21, "H147": 0.16, "mean of all atoms": 0.04}, "gap_eV": {"r²SCAN+rVV10": 0.64, "HSE06-D3(BJ)": 1.02}, "dipole_e_Å": -0.3}, {"state": "saddle 1", "is": "a saddle", "energy_eV": 0.67, "lengths_Å": {"H147–Si7": 1.66, "S146–Si15": 4.99, "S146–H147": 1.94}, "angles_deg": {"S146–H147–Si7": 145, "H147–S146–Si15": 141}, "imaginary_wavenumber_per_cm": 713, "bonded_neighbours_Å": {"Si7": "H147 1.66, Si8 2.35, Si23 2.36, Si19 2.38", "Si15": "Si16 2.31, Si31 2.38, Si27 2.39", "S146": "Si11 2.07", "H147": "Si7 1.66"}, "loewdin_charges_e": {"Si7": 0.03, "Si15": -0.11, "S146": -0.39, "H147": 0.04, "mean of all atoms": 0.04}, "gap_eV": {"r²SCAN+rVV10": 0.61, "HSE06-D3(BJ)": 0.99}, "dipole_e_Å": -0.54}, {"state": "intermediate 1", "is": "a minimum", "energy_eV": 0.19, "lengths_Å": {"H147–Si7": 1.49, "S146–Si15": 4.34, "S146–H147": 3.84}}, {"state": "intermediate 2", "is": "a minimum", "energy_eV": 0.24, "lengths_Å": {"H147–Si7": 1.49, "S146–Si15": 4.3, "S146–H147": 3.89}}, {"state": "saddle 2", "is": "a saddle", "energy_eV": 0.28, "lengths_Å": {"H147–Si7": 1.49, "S146–Si15": 3.5, "S146–H147": 4.62}, "angles_deg": {"S146–H147–Si7": 95, "H147–S146–Si15": 141}, "imaginary_wavenumber_per_cm": 38, "stiff_vibrations_per_cm": [2176], "bonded_neighbours_Å": {"Si7": "H147 1.49, Si19 2.36, Si23 2.36, Si8 2.39", "Si15": "Si16 2.35, Si27 2.37, Si31 2.38", "S146": "Si11 2.05", "H147": "Si7 1.49"}, "loewdin_charges_e": {"Si7": 0.18, "Si15": 0.01, "S146": -0.42, "H147": -0.03, "mean of all atoms": 0.04}, "moments_muB": {"cell": 0.0, "Si8": -0.56, "Si4": 0.29, "S146": 0.23, "Si15": 0.22}, "gap_eV": {"r²SCAN+rVV10": 0.29, "HSE06-D3(BJ)": 0.49}, "dipole_e_Å": -0.54}, {"state": "the path's end", "is": "a minimum", "energy_eV": -0.44, "lengths_Å": {"H147–Si7": 1.49, "S146–Si15": 2.25, "S146–H147": 5.77}, "stiff_vibrations_per_cm": [2168], "bonded_neighbours_Å": {"Si7": "H147 1.49, Si19 2.38, Si23 2.38, Si8 2.40", "Si15": "S146 2.25, Si27 2.31, Si16 2.39, Si31 2.45", "S146": "Si15 2.25, Si11 2.26", "H147": "Si7 1.49"}, "loewdin_charges_e": {"Si7": 0.17, "Si15": 0.27, "S146": -0.28, "H147": -0.04, "mean of all atoms": 0.04}, "moments_muB": {"cell": 2.0, "Si8": 0.59, "Si16": 0.58, "Si3": 0.12}, "gap_eV": {"r²SCAN+rVV10": 0.52, "HSE06-D3(BJ)": 0.86}, "dipole_e_Å": -0.25}]}, "structures": {"about": "Positions in Å of the reacting groups and the atoms that hold them, with the vacuum along +z. The slab is periodic in its plane, so two bonded atoms may be printed a cell apart. The minima and saddles are r²SCAN+rVV10's.", "the path's start": "Si7 8.28 3.87 15.22; Si8 10.50 3.82 14.54; Si11 8.32 7.69 14.96; Si15 8.28 11.50 15.23; Si16 10.49 11.56 14.54; Si19 7.78 2.02 13.81; Si23 7.80 5.71 13.78; Si27 7.80 9.66 13.78; Si31 7.79 13.35 13.81; S146 7.43 7.78 16.92; H147 7.55 6.45 17.14", "saddle 1": "Si7 8.29 3.99 15.09; Si8 10.58 3.84 14.55; Si11 8.32 7.54 15.07; Si15 8.29 11.49 15.23; Si16 10.50 11.54 14.55; Si19 7.73 2.02 13.86; Si23 7.83 5.76 13.60; Si27 7.78 9.57 13.90; Si31 7.78 13.34 13.82; S146 7.64 6.83 16.89; H147 7.89 5.00 16.35", "saddle 2": "Si7 8.40 3.86 15.02; Si8 10.79 3.87 14.93; Si11 8.33 7.79 15.09; Si15 8.25 11.35 15.17; Si16 10.51 11.51 14.57; Si19 7.77 1.96 13.76; Si23 7.78 5.82 13.85; Si27 7.81 9.57 13.67; Si31 7.73 13.29 13.88; S146 7.55 8.39 16.89; H147 7.89 3.80 16.41", "the path's end": "Si7 8.40 3.89 15.06; Si8 10.80 3.86 14.96; Si11 8.45 8.03 14.92; Si15 8.47 11.14 14.93; Si16 10.83 11.47 14.93; Si19 7.77 1.97 13.81; Si23 7.75 5.90 13.95; Si27 7.88 9.59 13.32; Si31 7.74 13.26 13.96; S146 7.93 9.58 16.47; H147 7.90 3.81 16.46"}, "notes_on_the_results": {"doubts": ["The program warned of the lowest product in HSE06-D3(BJ) (dispersion reference change).", "The total spin changes between saddle 2 and the path's end. The crossing between the spin states wasn't calculated, and may lie higher or slow the step.", "The program warned of the electronic state or energy of the path's end (changed order)."]}, "run_times": ["relaxations with the learned potential PET-MAD and D3(BJ) (147 atoms): 51 s on 8 vCPUs (AMD EPYC).", "r²SCAN+rVV10 relaxation in our DFT code, with the learned potential PET-MAD choosing the steps, 14 runs (147 atoms): 69 to 1,239 s each on 16 vCPUs (AMD EPYC, Intel Xeon).", "r²SCAN+rVV10 single point in our DFT code, with a search for lower electronic states, 25 runs (147 atoms): 165 to 1,678 s each on 16 vCPUs (AMD EPYC, AMD EPYC 9755, Intel Xeon).", "search for the step's paths with the learned potential PET-MAD and D3(BJ) (147 atoms): 3,210 s on 16 vCPUs (AMD EPYC).", "r²SCAN+rVV10 search for saddles and their ends in our DFT code, with the learned potential PET-MAD choosing the steps, 2 runs (147 atoms): 1,176 to 7,188 s each on 16 vCPUs (AMD EPYC, Intel Xeon).", "rev-vdW-DF2 single point in our DFT code, with a search for lower electronic states, 2 runs (147 atoms): 164 to 258 s each on 16 vCPUs (Intel Xeon).", "RPBE single point in our DFT code, with a search for lower electronic states, 2 runs (147 atoms): 94 to 123 s each on 16 vCPUs (AMD EPYC 9755, Intel Xeon).", "HSE06-D3(BJ) single point in our DFT code, with a search for lower electronic states, 2 runs (147 atoms): 889 to 1,307 s each on 16 vCPUs (AMD EPYC 9755, Intel Xeon).", "rev-vdW-DF2 single points on 4 structures in our DFT code, with a search for lower electronic states (147 atoms): 773 s on 16 vCPUs (Intel Xeon).", "RPBE single points on 4 structures in our DFT code, with a search for lower electronic states (147 atoms): 644 s on 16 vCPUs (Intel Xeon).", "HSE06-D3(BJ) single points on 4 structures in our DFT code, with a search for lower electronic states (147 atoms): 6,126 s on 16 vCPUs (AMD EPYC 9755).", "r²SCAN+rVV10 force constants by finite differences in our DFT code, 5 runs (147 atoms): 741 to 3,364 s each on 16 vCPUs (AMD EPYC).", "search for the lowest product with the learned potential PET-MAD and D3(BJ) (147 atoms): 411 s on 16 vCPUs (AMD EPYC)."]}